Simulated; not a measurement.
{"reaction": "[VO(C₆H₅O₂)(OH)(H₂O)₂]⁺ + C₆H₆O₂ ⇌ [VO(C₆H₅O₂)₂(H₂O)₂]⁺ + H₂O", "what": "Exchange of hydroxide, oxide or water for C₆H₆O₂, to give V(V) with 2 × catecholate, at a net charge of +1", "ligand": {"name": "catecholate", "as_a_neutral_molecule": "C₆H₆O₂", "SMILES_without_its_movable_protons,_and_with_its_donors_numbered": "[O-:1]c1ccccc1[O-:2]"}, "about": "An equilibrium in water at 25 °C and infinite dilution, of the sort that decides what wet etches, cleans and polishes dissolve and keep in solution. A complex here has one central atom, and is given in its lowest form found, with whatever number of bound waters that has. Ions and ligands are crossed to fill series, so many of these species would really precipitate, polymerise or react further, or form too slowly to be seen, and none of that is considered.", "series": ["Exchange of hydroxide, oxide or water for C₆H₆O₂, to give M(V) with 2 × catecholate, at a net charge of +1", "Exchange of hydroxide, oxide or water for L, with a charge of 0, to give V(V) with 2 × L, at a net charge of +1", "Exchange of hydroxide, oxide or water for C₆H₆O₂, to give V(V) with n × catecholate, at a net charge of +1", "Exchange of hydroxide, oxide or water for C₆H₆O₂, to give V(V) with 2 × catecholate, at a net charge of q"], "method": {"solvent": "There are two models of the water, both inside a continuum. The fuller one gives each solute 12 explicit outer waters, beyond any that are bound to its centre. The other has no outer waters. The continuum has no hydrogen bonds, and hydrates small or highly charged ions too weakly, so without outer waters a reaction that neutralises charge is often too favourable by many powers of ten.", "structures": "The learned potential OrbMol-v2, with a cheap continuum and corrections from DFT, searched the number of bound waters, the donors, the protons' places, the shape and the conformation. The lowest forms were then relaxed in B3LYP-D4 by PySCF, in C-PCM water with SMD's radii, with def2-SVP on H to F, def2-TZVP on heavier atoms (less the main groups' f functions), and diffuse functions on N, chalcogens and halogens. They were ranked by their free energy in ωB97M-V, the main method, less 8 kJ/mol for each bound water, which is our estimate of its gain from outer waters. The lowest was given outer waters, as were any close second and any likely form with one or two more bound waters, which may last only among outer ones. The lowest of those was then taken, by that method and the potential's vibrations, or by DFT's own where those were in doubt. It's used in every method. The model with no outer waters uses the form from which that cluster was begun, which needn't be its own lowest. Except under its clusters, a species is described below as it is with no outer waters.", "outer_waters": "The learned potential searched about 250 arrangements of the outer waters on that form, and B3LYP-D4 relaxed the whole of the likeliest cluster in which the solute keeps its protons and ligands. Its vibrations are from one-sided differences of DFT's forces, less the potential's estimate of their anharmonic error. A solute X has the chemical potential of X(H₂O)₁₂, less that of (H₂O)₁₂ at a twelfth of the liquid's concentration. One minimum so stands for the liquid's many arrangements. Bound waters may come off as it relaxes, which leaves more than 12 outer ones, and those further ones are subtracted at water's own chemical potential. The solute's conformation isn't searched again among the waters, so it may keep an inner hydrogen bond that they would really open. A free ligand, or an ion with only water's ligands, usually has the mean of two or three independent searches. Any CCSD(T) value with outer waters is ωB97M-V's, plus what CCSD(T) changes in the reaction without them, in which each proton is for this counted as H₃O⁺ less H₂O. There is none if a species has another form among the waters.", "free_energies": "All methods share the terms for nuclear motion: a rigid rotor with B3LYP-D4's unscaled harmonic vibrations, from differences of its forces, with Grimme's free-rotor entropy for modes under about 100 cm⁻¹. Small imaginary wavenumbers, which waters' nearly free turns often give, count as real. The terms include the spin's multiplicity and the symmetry number, which for a complex and its clusters is that of its donors on the nearest ideal polyhedron, halved if it's chiral and its ligand isn't. A linear complex has the whole molecule's, if that is larger. Other forms, conformers and orbital degeneracy aren't counted. Solutes are at 1 mol/L, and water is the pure liquid.", "stand_ins": "So it searched again, with a closed-shell element standing in for the centre, for the outer waters of [VO(C₆H₅O₂)(OH)(H₂O)₂]⁺, and for the outer waters of [VO(C₆H₅O₂)₂(H₂O)₂]⁺. DFT relaxed both results with the real element, and the second was taken if it was clearly lower or a new form.", "energies": "Final energies are single points by PySCF, in the def2-TZVPD basis with density fitting, in SMD's continuum of water at 25 °C, with SMD18's radii for Br and I and at least 2 Å for each metal. Elements past Kr have def2's scalar-relativistic core potentials, and there is no other relativity, no spin–orbit coupling and no counterpoise correction. The second continuum is C-PCM, with 1.2 times the van der Waals radii (1.32 Å for H, and at least 2.4 Å for metals) and no surface tensions. The values in a vacuum are on the same structures. There most ions with two or more negative charges don't bind their last electrons, which only the basis holds in.", "water": "With outer waters, a water molecule's chemical potential is the step from (H₂O)₁₂ to (H₂O)₁₃, by the means of about 16 searches of each. Without them, it's that of one molecule in the continuum, at 55.34 mol/L.", "properties": "Charges, spins and Wiberg's bond orders are of ωB97M-V's orbitals in SMD, in intrinsic atomic orbitals that are built on the free atoms' Hartree–Fock orbitals. The frontier levels are that calculation's too, where the lowest empty one is often a diffuse state, and the dipole is about the centre of mass.", "tests": "Of 464 species that were searched again with twice the starts, 13 came out over 14 kJ/mol lower with outer waters, which is 2.5 powers of ten in a constant, and 13 as much higher. The largest fall was 25 kJ/mol. Of 925 searches of outer waters on ions that had several, 1 ended over 25 kJ/mol above their middle one, or the lower of two. Such a stray is left out, but wouldn't be noticed in a complex with a ligand, which nearly always has only one. In 189 reactions with no outer waters, ωB97M-V/def2-QZVPPD was 2.9 kJ/mol from the main method on average (4.2% of their free energies' mean size). In 189 reactions with no outer waters, ωB97M-V by Psi4 was 0.9 kJ/mol from the main method on average (1.3% of their free energies' mean size).", "runs": "The runs below include those on rival forms, whose warnings needn't apply to the forms that are used."}, "results": [{"model": "with 12 outer waters", "equation": "[VO(C₆H₅O₂)(OH)(H₂O)₂]⁺ + C₆H₆O₂ ⇌ [VO(C₆H₅O₂)₂(H₂O)₂]⁺ + H₂O", "known_error": "We found too few measured constants of this sort to check it. As a rough guide, this is the check of our binding constants. Against 553 binding constants that were measured, or follow from measured constants, ωB97M-V's values with 12 outer waters were 2.5 powers of ten off on average (50% of their mean size), with a mean error of +1.8.", "scatter": "Independent searches of one solute's outer waters scatter by about 6 kJ/mol, which here is a standard deviation of about 1.5 in the value.", "log₁₀ K of exchange": {"ωB97M-V": -1.7, "PBE0-D3(BJ)": 1.0, "r²SCAN-D4": -0.1}, "agreement": "The 3 methods differ in sign, and span 2.7, or 159% of ωB97M-V's value. They share the structures and the model of the water, whose errors aren't in that spread."}, {"model": "with no outer waters", "equation": "[VO(C₆H₅O₂)(OH)(H₂O)₂]⁺ + C₆H₆O₂ ⇌ [VO(C₆H₅O₂)₂(H₂O)₂]⁺ + H₂O", "known_error": "We found too few measured constants of this sort to check it. As a rough guide, this is the check of our binding constants. Against 553 binding constants that were measured, or follow from measured constants, ωB97M-V's values with no outer waters were 9.3 powers of ten off on average (185% of their mean size), with a mean error of +9.3.", "log₁₀ K of exchange": {"ωB97M-V": 0.2, "PBE0-D3(BJ)": 0.8, "r²SCAN-D4": 1.2, "LC-ωPBE-D3(BJ)": 0.4}, "agreement": "The 4 methods agree in sign, and span 1.0. They share the structures and the model of the water, whose errors aren't in that spread.", "in_another_continuum": {"ωB97M-V in C-PCM": 0.0}}], "free_energy's_parts_kJ_per_mol": {"ωB97M-V energy in a vacuum": -62.2, "ωB97M-V SMD solvation": 33.6, "B3LYP-D4 nuclear motion, with spin and symmetry": 27.5, "total with no outer waters": -1.1, "ωB97M-V change to the model with outer waters": 11.0, "total with 12 outer waters": 9.9}, "species": [{"species": "[VO(C₆H₅O₂)(OH)(H₂O)₂]⁺", "spin": "singlet", "coordination_number": 6, "shape": "distorted octahedral", "opposite_each_other": ["H₂O and OH", "H₂O and phenolic O of C₆H₅O₂", "O and phenolic OH of C₆H₅O₂"], "bonds_to_the_centre": [{"donor": "phenolic O of C₆H₅O₂", "B3LYP-D4_lengths_Å": [1.812], "ωB97M-V_bond_orders": [0.88]}, {"donor": "phenolic OH of C₆H₅O₂", "B3LYP-D4_lengths_Å": [2.363], "ωB97M-V_bond_orders": [0.13]}, {"donor": "O", "B3LYP-D4_lengths_Å": [1.568], "ωB97M-V_bond_orders": [2.15]}, {"donor": "OH", "B3LYP-D4_lengths_Å": [1.795], "ωB97M-V_bond_orders": [0.98]}, {"donor": "H₂O", "B3LYP-D4_lengths_Å": [2.076, 2.112], "ωB97M-V_bond_orders": [0.33, 0.29]}], "ωB97M-V_charges_e": {"V": 1.47, "C₆H₅O₂": -0.22, "OH": -0.29, "H₂O, on average": 0.21, "O": -0.37}, "the_ligands'_movable_protons_are_on": {"phenolic O, bound to the centre": 1}, "most_positive_proton": {"on": "O", "ωB97M-V_charge_e": 0.452, "B3LYP-D4_bond_length_Å": 0.973}, "ωB97M-V_levels_eV": {"highest filled": -8.606, "lowest empty": -1.383}, "ωB97M-V_dipole_D": 12.68, "ωB97M-V_SMD_solvation_energy_kJ_per_mol": -337.6, "B3LYP-D4_zero_point_energy_kJ_per_mol": 437.6, "symmetry_number": 0.5, "searched": {"relaxations by the learned potential": 176, "constitutions ranked by DFT": 32, "forms that DFT began to relax": 9}, "other_forms": [{"form": "[VO(C₆H₅O₂)(OH)(H₂O)₃]⁺", "spin": "singlet", "shape": "octahedral", "donors": {"phenolic O of C₆H₅O₂": 1, "O": 1, "OH": 1, "H₂O": 3}, "the_ligands'_movable_protons_are_on": {"phenolic O": 1}, "free_energy_above_it_with_no_outer_waters_kJ_per_mol": {"ωB97M-V": 13.4, "PBE0-D3(BJ)": 16.5, "r²SCAN-D4": 16.1, "LC-ωPBE-D3(BJ)": 15.6}}, {"form": "[VO₂(C₆H₆O₂)(H₂O)₃]⁺", "spin": "singlet", "shape": "octahedral", "donors": {"phenolic OH of C₆H₆O₂": 1, "H₂O": 3, "O": 2}, "the_ligands'_movable_protons_are_on": {"phenolic O": 1, "phenolic O, bound to the centre": 1}, "free_energy_above_it_with_no_outer_waters_kJ_per_mol": {"ωB97M-V": 31.2, "PBE0-D3(BJ)": 42.6, "r²SCAN-D4": 53.0, "LC-ωPBE-D3(BJ)": 31.7}}], "forms_compared_with_outer_waters": {"about": "Each is from its own search, and as DFT left it. Their free energies are by ωB97M-V and the learned potential's vibrations, and are unsure by about 10 kJ/mol. ", "forms": [{"form": "[VO(C₆H₅O₂)(OH)(H₂O)₂]⁺", "spin": "singlet", "shape": "octahedral", "donors": {"phenolic O of C₆H₅O₂": 1, "phenolic OH of C₆H₅O₂": 1, "OH": 1, "H₂O": 2, "O": 1}, "the_ligands'_movable_protons_are_on": {"phenolic O, bound to the centre": 1}, "free_energy_kJ_per_mol": 0}, {"form": "[VO(C₆H₅O₂)(OH)(H₂O)₃]⁺", "spin": "singlet", "shape": "octahedral", "donors": {"phenolic O of C₆H₅O₂": 1, "O": 1, "OH": 1, "H₂O": 3}, "the_ligands'_movable_protons_are_on": {"phenolic O": 1}, "free_energy_kJ_per_mol": 23}]}, "its_clusters_with_outer_waters": [{"hydrogen_bonds_given_to_the_outer_waters": 6, "hydrogen_bonds_taken_from_them": 1, "ωB97M-V_charge_on_them_e": 0.54, "B3LYP-D4_bonds_to_the_centre_Å": {"phenolic O of C₆H₅O₂": [1.862], "phenolic OH of C₆H₅O₂": [2.301], "O": [1.578], "OH": [1.773], "H₂O": [2.018, 2.072]}, "ωB97M-V_chemical_potential_less_that_with_no_outer_waters_kJ_per_mol": -53.9}]}, {"species": "C₆H₆O₂", "spin": "singlet", "the_ligands'_movable_protons_are_on": {"phenolic O": 2}, "most_positive_proton": {"on": "O", "ωB97M-V_charge_e": 0.426, "B3LYP-D4_bond_length_Å": 0.97}, "ωB97M-V_most_negative_donor's_charge_e": -0.57, "ωB97M-V_levels_eV": {"highest filled": -8.312, "lowest empty": 1.026}, "ωB97M-V_dipole_D": 3.54, "ωB97M-V_SMD_solvation_energy_kJ_per_mol": -33.1, "B3LYP-D4_zero_point_energy_kJ_per_mol": 284.4, "symmetry_number": 1, "searched": {"relaxations by the learned potential": 132, "constitutions ranked by DFT": 1, "forms that DFT began to relax": 2}, "its_clusters_with_outer_waters": [{"hydrogen_bonds_given_to_the_outer_waters": 2, "hydrogen_bonds_taken_from_them": 3, "ωB97M-V_charge_on_them_e": 0.05, "ωB97M-V_chemical_potential_less_that_with_no_outer_waters_kJ_per_mol": 5.6}, {"hydrogen_bonds_given_to_the_outer_waters": 2, "hydrogen_bonds_taken_from_them": 3, "ωB97M-V_charge_on_them_e": 0.03, "ωB97M-V_chemical_potential_less_that_with_no_outer_waters_kJ_per_mol": 10.7}, {"hydrogen_bonds_given_to_the_outer_waters": 2, "hydrogen_bonds_taken_from_them": 3, "ωB97M-V_charge_on_them_e": 0.04, "ωB97M-V_chemical_potential_less_that_with_no_outer_waters_kJ_per_mol": 4.7}]}, {"species": "[VO(C₆H₅O₂)₂(H₂O)₂]⁺", "spin": "singlet", "coordination_number": 6, "shape": "distorted octahedral", "opposite_each_other": ["H₂O and phenolic O of C₆H₅O₂", "H₂O and phenolic O of C₆H₅O₂", "O and phenolic OH of C₆H₅O₂"], "bonds_to_the_centre": [{"donor": "phenolic O of C₆H₅O₂", "B3LYP-D4_lengths_Å": [1.812, 1.813], "ωB97M-V_bond_orders": [0.9, 0.87]}, {"donor": "phenolic OH of C₆H₅O₂", "B3LYP-D4_lengths_Å": [2.354], "ωB97M-V_bond_orders": [0.13]}, {"donor": "O", "B3LYP-D4_lengths_Å": [1.571], "ωB97M-V_bond_orders": [2.14]}, {"donor": "H₂O", "B3LYP-D4_lengths_Å": [2.057, 2.097], "ωB97M-V_bond_orders": [0.35, 0.31]}], "ωB97M-V_charges_e": {"V": 1.47, "C₆H₅O₂, on average": -0.23, "H₂O, on average": 0.19, "O": -0.38}, "the_ligands'_movable_protons_are_on": {"phenolic O, bound to the centre": 1, "phenolic O": 1}, "most_positive_proton": {"on": "O", "ωB97M-V_charge_e": 0.453, "B3LYP-D4_bond_length_Å": 0.973}, "ωB97M-V_levels_eV": {"highest filled": -8.577, "lowest empty": -1.554}, "ωB97M-V_dipole_D": 13.38, "ωB97M-V_SMD_solvation_energy_kJ_per_mol": -306.3, "B3LYP-D4_zero_point_energy_kJ_per_mol": 664.5, "symmetry_number": 0.5, "searched": {"relaxations by the learned potential": 264, "constitutions ranked by DFT": 32, "forms that DFT began to relax": 9}, "other_forms": [{"form": "[VO(C₆H₅O₂)(C₆H₆O₂)(OH)(H₂O)₂]⁺", "spin": "singlet", "shape": "octahedral", "donors": {"phenolic O of C₆H₅O₂": 1, "phenolic OH of C₆H₆O₂": 1, "H₂O": 2, "O": 1, "OH": 1}, "the_ligands'_movable_protons_are_on": {"phenolic O": 2, "phenolic O, bound to the centre": 1}, "free_energy_above_it_with_no_outer_waters_kJ_per_mol": {"ωB97M-V": 25.1, "PBE0-D3(BJ)": 32.0, "r²SCAN-D4": 37.3, "LC-ωPBE-D3(BJ)": 27.8}}, {"form": "[VO(C₆H₅O₂)₂(H₂O)₃]⁺", "spin": "singlet", "shape": "octahedral", "donors": {"phenolic O of C₆H₅O₂": 2, "H₂O": 3, "O": 1}, "the_ligands'_movable_protons_are_on": {"phenolic O": 2}, "free_energy_above_it_with_no_outer_waters_kJ_per_mol": {"ωB97M-V": 27.4, "PBE0-D3(BJ)": 28.0, "r²SCAN-D4": 28.5, "LC-ωPBE-D3(BJ)": 29.9}}], "B3LYP-D4_harmonic_wavenumbers_cm⁻¹": "24 37 63 79 104 131 136 143 164 186 194 223 237 243 258 275 298 305 329 343 346 366 376 390 426 439 448 469 488 523 540 550 565 573 579 586 642 664 676 712 754 755 768 772 808 823 881 884 885 890 910 965 973 1009 1015 1038 1053 1058 1108 1108 1148 1150 1164 1173 1242 1251 1284 1292 1300 1304 1374 1380 1483 1493 1508 1525 1572 1577 1637 1641 1649 1651 3182 3191 3192 3200 3202 3208 3212 3214 3305 3720 3751 3765 3774 3795", "B3LYP-D4_atoms_Å": "V 0.000 0.000 0.000; O 2.103 -1.022 -0.276; C 2.399 -1.738 0.847; C 3.504 -2.559 1.026; C 3.652 -3.214 2.255; C 2.712 -3.040 3.282; C 1.602 -2.213 3.096; C 1.442 -1.566 1.865; O 0.385 -0.781 1.589; H 4.229 -2.683 0.218; H 4.514 -3.866 2.412; H 2.845 -3.557 4.235; H 0.854 -2.069 3.877; O 0.449 -1.578 -3.322; C 0.472 -2.701 -2.535; C 1.056 -3.899 -2.943; C 1.065 -5.001 -2.080; C 0.490 -4.905 -0.809; C -0.097 -3.705 -0.398; C -0.114 -2.602 -1.258; O -0.686 -1.430 -0.878; H 1.510 -3.957 -3.936; H 1.530 -5.934 -2.406; H 0.502 -5.761 -0.131; H -0.547 -3.602 0.591; O 1.328 1.566 0.424; O -1.284 0.838 0.346; O 0.470 0.684 -1.882; H 0.918 -1.726 -4.160; H 2.671 -1.218 -1.040; H 0.551 -0.051 -2.545; H 2.243 1.300 0.619; H 1.046 2.145 1.154; H 1.249 1.259 -1.964", "its_clusters_with_outer_waters": [{"hydrogen_bonds_given_to_the_outer_waters": 5, "hydrogen_bonds_taken_from_them": 3, "ωB97M-V_charge_on_them_e": 0.45, "B3LYP-D4_bonds_to_the_centre_Å": {"phenolic O of C₆H₅O₂": [1.824, 1.858], "phenolic OH of C₆H₅O₂": [2.301], "O": [1.575], "H₂O": [2.01, 2.043]}, "ωB97M-V_chemical_potential_less_that_with_no_outer_waters_kJ_per_mol": -44.9}], "the_first_cluster's_B3LYP-D4_atoms_Å": "V 0.000 0.000 0.000; O 2.033 -0.822 -0.695; C 2.635 -1.479 0.322; C 3.865 -2.132 0.269; C 4.338 -2.761 1.427; C 3.598 -2.736 2.618; C 2.366 -2.080 2.672; C 1.885 -1.454 1.517; O 0.705 -0.817 1.470; H 4.436 -2.148 -0.660; H 5.300 -3.278 1.396; H 3.985 -3.232 3.511; H 1.770 -2.050 3.586; O -0.511 -1.329 -3.480; C -0.047 -2.457 -2.874; C 0.550 -3.511 -3.572; C 1.041 -4.623 -2.876; C 0.929 -4.691 -1.485; C 0.326 -3.643 -0.783; C -0.162 -2.526 -1.468; O -0.750 -1.496 -0.808; H 0.634 -3.449 -4.659; H 1.512 -5.438 -3.432; H 1.312 -5.557 -0.941; H 0.232 -3.670 0.304; O 1.145 1.620 0.327; O -1.299 0.648 0.613; O -0.005 0.747 -1.901; H -0.192 -1.233 -4.429; H 2.444 -0.995 -1.617; H -0.169 0.034 -2.576; H 2.075 1.662 -0.039; H 0.700 2.512 0.196; H 0.761 1.322 -2.234; O 2.533 0.537 -4.849; H 3.266 0.855 -5.397; H 2.323 1.268 -4.212; O 3.074 -1.369 -2.967; H 2.625 -2.180 -3.256; H 2.905 -0.707 -3.685; O 3.587 1.815 -0.683; H 4.138 2.554 -0.315; H 4.114 1.005 -0.607; O 1.936 2.204 -2.833; H 2.640 2.114 -2.148; H 1.622 3.145 -2.783; O -2.716 3.493 -0.246; H -3.208 4.276 -0.536; H -2.790 2.844 -0.995; O -3.376 -0.878 -1.490; H -3.773 -1.550 -2.064; H -2.460 -1.188 -1.304; O -4.223 0.075 0.997; H -4.044 -0.321 0.116; H -3.363 0.457 1.236; O -2.667 1.709 -2.294; H -1.706 1.539 -2.239; H -3.053 0.833 -2.066; O -0.077 3.924 -0.019; H 0.066 4.538 0.717; H -1.067 3.795 -0.079; O 4.950 3.937 0.299; H 5.145 3.866 1.247; H 5.813 4.094 -0.116; O 0.432 -0.853 -5.881; H 1.191 -0.277 -5.611; H -0.161 -0.279 -6.389; O 0.988 4.705 -2.437; H 0.548 4.509 -1.574; H 0.272 4.976 -3.032"}], "run_times": ["a search by a learned potential (OrbMol-v2, with a cheap continuum), with single points and forces by B3LYP-D4 in C-PCM water in PySCF (29 atoms): 1,796 s on 8 vCPUs (AMD EPYC).", "relaxation of the likeliest forms by B3LYP-D4 in C-PCM water, in PySCF, 2 runs (29 to 37 atoms): 1,043 to 2,333 s each on 16 vCPUs (Intel Xeon).", "a search by a learned potential (OrbMol-v2, with a cheap continuum), with single points by B3LYP-D4 in C-PCM water in PySCF, 2 runs (3 to 14 atoms): 18 to 140 s each on 8 vCPUs (AMD EPYC).", "relaxation of the likeliest forms by B3LYP-D4 in C-PCM water, in PySCF, 2 runs (3 to 14 atoms): 17 to 51 s each on 4 vCPUs (AMD EPYC).", "vibrations by B3LYP-D4 in C-PCM water, in PySCF, 2 runs (3 to 14 atoms): 5 to 352 s each on 4 vCPUs (AMD EPYC).", "def2-TZVPD single points in PySCF, in four functionals in SMD water, and in ωB97M-V also in C-PCM and a vacuum, 5 runs (3 to 23 atoms): 11 to 1,457 s each on 4 vCPUs (AMD EPYC, Intel Xeon).", "def2-TZVPD single points in PySCF, in four functionals in SMD water, and in ωB97M-V also in C-PCM and a vacuum, 2 runs (26 atoms): 816 to 892 s each on 8 vCPUs (AMD EPYC).", "vibrations by B3LYP-D4 in C-PCM water, in PySCF, 3 runs (23 to 26 atoms): 800 to 1,204 s each on 16 vCPUs (AMD EPYC, Intel Xeon).", "a search for forms with more bound waters by a learned potential (OrbMol-v2, with a cheap continuum), with single points by B3LYP-D4 in C-PCM water in PySCF (29 atoms): 139 s on 8 vCPUs (AMD EPYC).", "a search of outer waters by a learned potential (OrbMol-v2, with a cheap continuum), 6 runs (50 to 70 atoms): 992 to 2,221 s each on 32 vCPUs (AMD EPYC).", "relaxation with outer waters by B3LYP-D4 in C-PCM water, in PySCF, 5 runs (50 to 59 atoms): 470 to 1,180 s each on 16 vCPUs (AMD EPYC).", "a search of outer waters by a learned potential (OrbMol-v2, with a cheap continuum), with a closed-shell stand-in for the centre, 3 runs (59 to 70 atoms): 1,571 to 2,526 s each on 32 vCPUs (AMD EPYC).", "def2-TZVPD single points in PySCF, in three functionals in SMD water, 2 runs (59 to 62 atoms): 1,436 to 1,492 s each on 32 vCPUs (AMD EPYC).", "relaxation with outer waters by B3LYP-D4 in C-PCM water, in PySCF, 4 runs (62 to 70 atoms): 976 to 2,552 s each on 32 vCPUs (AMD EPYC, Intel Xeon).", "vibrations with outer waters by B3LYP-D4 in C-PCM water, in PySCF, 14 runs (50 to 70 atoms): 1,084 to 5,560 s each on 32 vCPUs (AMD EPYC, Intel Xeon).", "def2-TZVPD single points in PySCF, in three functionals in SMD water, 3 runs (50 atoms): 753 to 996 s each on 16 vCPUs (AMD EPYC, Intel Xeon).", "a search by a learned potential (OrbMol-v2, with a cheap continuum), with single points and forces by B3LYP-D4 in C-PCM water in PySCF (40 atoms): 1,736 s on 16 vCPUs (AMD EPYC).", "def2-TZVPD single points in PySCF, in four functionals in SMD water, and in ωB97M-V also in C-PCM and a vacuum, 4 runs (34 to 37 atoms): 1,450 to 1,569 s each on 16 vCPUs (AMD EPYC, Intel Xeon).", "vibrations by B3LYP-D4 in C-PCM water, in PySCF, 3 runs (34 to 37 atoms): 1,759 to 2,267 s each on 32 vCPUs (AMD EPYC, Intel Xeon).", "a search for forms with more bound waters by a learned potential (OrbMol-v2, with a cheap continuum), with single points by B3LYP-D4 in C-PCM water in PySCF (37 atoms): 143 s on 16 vCPUs (AMD EPYC).", "def2-TZVPD single points in PySCF, in three functionals in SMD water (70 atoms): 1,637 s on 60 vCPUs (AMD EPYC)."]}